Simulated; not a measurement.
{"material": "P6₃/mmc Ru(0001) on I4/mmm WSi₂(001)", "family": "joints between two conductors", "design": {"substrate": "WSi2", "film": "Ru", "fit": 1}, "method": "One abrupt interface between two stoichiometric slabs in vacuum, at 0 K, with the film strained to the substrate. Indices are on the axes of each space group's standard setting. Each crystal was relaxed beforehand in r²SCAN+rVV10 in VASP. The learned potential PET-MAD ranked its faces and endings, and with D3 chose the arrangement, and but for magnetic metals and some other magnets set the film's thinning and inner displacements and each slab's far face, which DFT holds as they are. r²SCAN+rVV10 in our DFT code (PAW, 480 eV, dipole correction) relaxed up to 6 Å on each side of the interface, and the same atoms of each slab alone, for up to three pairs of endings. The values are those of the pair with the highest work of separation less the cost of its two cuts, which is the potential's less what the bare slabs gain in DFT.", "check_against_measurements": {"summary": "The works were compared with published values for 30 pairs. The 6 pairs of solid elements, whose values rest on estimated surface energies, were 0.27 J/m² off (root mean square), but the 24 of a metal on a carbide, nitride or boride, mostly measured as liquid drops and then raised by 28% (the median by which the solid metals' calculated surface energies exceed their liquids' measured surface tensions), were 1.3 J/m² too high on average, and their differences hardly beat predicting none (1.15 against 1.26 J/m²). The work functions of 41 faces, nearly all of elements, were 0.31 eV off, and 0.11 eV too low on average. Works between other compounds, and the distance, are unchecked. About a fifth of the library was added after this comparison: most of its magnets, ordered alloys and semimetals, every crystal of over 24 atoms, and those with Pr, Nd or a noble gas.", "properties": {"work of separation": {"bar": "missed, with an error in a change of 1.18 J/m², against a bar of 0.45 and 1.44 for predicting no change", "least_change_taken_as_resolved": "1.45 J/m²"}, "contact potential": {"bar": "missed, with an error in a change of 0.41 eV, against a bar of 0.30 and 0.82 for predicting no change", "least_change_taken_as_resolved": "0.45 eV"}}}, "warnings": ["Nothing tests how far the two crystals would react in time, or whether this interface could be grown. Other faces, endings or oxygen contents can give very different values."], "substrate": {"formula": "WSi2", "space_group": "I4/mmm", "lattice_lengths_A": [3.204, 3.204, 7.795], "face": "(001)", "cells_in_the_ending": 1, "outer_planes_before_relaxing": "Si, W at 1.3 Å, Si at 2.6 Å", "on_the_relaxed_bare_face": "each element's outermost atom lies at a depth of 0.0 Å for Si and 1.2 Å for W", "bare_work_function_eV": 4.62}, "film": {"formula": "Ru", "space_group": "P6_3/mmc", "lattice_lengths_A": [2.699, 2.699, 4.267], "face": "(0001)", "cells_in_the_ending": 1, "outer_planes_before_relaxing": "Ru, Ru at 2.1 Å", "note": "The lattice lengths are the unstrained crystal's, and the bare levels the strained film's.", "bare_work_function_eV": 5.18}, "fit": "5 cells of Ru(0001) on 3 of WSi₂(001), with [1-100] along [110], in 30.8 Å² and 57 atoms; the film is strained by +0.7% and −3.1% in the plane and +0.7% along its normal", "values": {"work_of_separation_J_per_m2": 4.89, "shortest_distance_across_A": 2.3, "contact_potential_eV": 0.55}, "standard_errors": {}, "definitions": {"work_of_separation_J_per_m2": "The energy to part the interface into two relaxed slabs, with the film still strained.", "shortest_distance_across_A": "The shortest distance between an atom of the substrate and one of the film.", "contact_potential_eV": "The film's work function less the substrate's, on the bare faces that join."}, "search": ["the learned potential PET-MAD, with D3's dispersion, relaxed 32 placings, and has a work of separation of 4.74 J/m² for this one", "WSi₂ ends, before relaxing and in one cell of its face, in Si, W at 1.3 Å, Si at 2.6 Å", "Ru ends, before relaxing and in one cell of its face, in Ru, Ru at 2.1 Å"], "other_endings": [], "bonding": "shortest distance across 2.30 Å (Ru–Si, the film's atom first); contacts within 1.17 times their covalent radii and 0.7 Å of both atoms' shortest: Ru–Si 29.2 per nm² at 2.30–2.77 Å", "structure": {"cell_A": [[3.204, 3.204, 0.0], [-6.407, 3.204, 0.0], [0.0, 0.0, 35.84]], "symbols": "Si W Si Si W Si Si W Si Si W Si Si W Si Si W Si Si W Si Si W Si Si W Si Ru Ru Ru Ru Ru Ru Ru Ru Ru Ru Ru Ru Ru Ru Ru Ru Ru Ru Ru Ru Ru Ru Ru Ru Ru Ru Ru Ru Ru Ru", "substrate_atoms": 27, "positions_from_the_learned_potential_A": [[-1.6, 4.8, 6.57], [-3.2, 3.2, 7.85], [-1.6, 4.8, 9.1], [-3.2, 3.2, 10.4], [-1.6, 4.81, 11.69], [-3.2, 3.2, 12.98], [-1.61, 4.82, 14.28], [-3.22, 3.21, 15.54], [-1.5, 4.73, 16.78], [-4.8, 4.8, 6.57], [-6.4, 3.2, 7.85], [-4.8, 4.8, 9.1], [-3.2, 6.41, 10.4], [1.6, 1.6, 11.69], [-6.4, 3.2, 12.99], [-4.81, 4.8, 14.28], [-6.41, 3.2, 15.6], [-4.8, 4.8, 16.77], [-1.6, 1.6, 6.57], [0.0, 3.2, 7.85], [-1.6, 1.6, 9.1], [0.0, 3.2, 10.4], [-1.6, 1.6, 11.69], [-0.0, 3.2, 12.98], [-1.59, 1.59, 14.28], [0.01, 3.19, 15.54], [-1.67, 1.7, 16.78], [-2.14, 1.69, 29.27], [-3.62, 2.13, 27.2], [-2.13, 1.69, 25.04], [-3.61, 2.13, 22.9], [-2.11, 1.68, 20.75], [-3.54, 2.22, 18.67], [-4.06, 3.61, 29.27], [-5.54, 4.05, 27.2], [-4.06, 3.62, 25.04], [-5.54, 4.05, 22.91], [-4.04, 3.63, 20.78], [-5.57, 4.03, 18.79], [-1.5, 4.25, 29.27], [-2.98, 4.69, 27.2], [-1.49, 4.26, 25.04], [-2.97, 4.7, 22.91], [-1.5, 4.28, 20.75], [-3.02, 4.72, 18.49], [0.42, 2.33, 29.27], [-1.05, 2.77, 27.2], [0.43, 2.33, 25.04], [-1.06, 2.78, 22.89], [0.44, 2.35, 20.78], [-0.97, 2.85, 18.67], [-3.42, 6.17, 29.27], [1.51, 3.41, 27.2], [-3.42, 6.18, 25.04], [1.51, 3.42, 22.91], [-3.45, 6.15, 20.8], [1.53, 3.37, 18.47]], "relaxed_positions_A": [[-1.6, 4.8, 6.57], [-3.2, 3.2, 7.85], [-1.6, 4.8, 9.1], [-3.2, 3.2, 10.4], [-1.6, 4.81, 11.69], [-3.2, 3.2, 13.0], [-1.6, 4.81, 14.3], [-3.21, 3.21, 15.57], [-1.54, 4.76, 16.81], [-4.8, 4.8, 6.57], [-6.4, 3.2, 7.85], [-4.8, 4.8, 9.1], [-3.2, 6.41, 10.4], [1.6, 1.6, 11.69], [-6.41, 3.2, 13.0], [-4.81, 4.8, 14.3], [-6.41, 3.21, 15.61], [-4.8, 4.81, 16.8], [-1.6, 1.6, 6.57], [0.0, 3.2, 7.85], [-1.6, 1.6, 9.1], [0.0, 3.2, 10.4], [-1.6, 1.6, 11.69], [-0.0, 3.21, 13.0], [-1.59, 1.6, 14.3], [0.01, 3.2, 15.57], [-1.64, 1.66, 16.81], [-2.14, 1.69, 29.36], [-3.62, 2.13, 27.29], [-2.14, 1.69, 25.13], [-3.62, 2.13, 22.98], [-2.13, 1.7, 20.83], [-3.57, 2.19, 18.73], [-4.07, 3.61, 29.36], [-5.54, 4.05, 27.29], [-4.06, 3.61, 25.13], [-5.55, 4.06, 22.98], [-4.05, 3.61, 20.84], [-5.56, 4.05, 18.84], [-1.5, 4.25, 29.36], [-2.98, 4.69, 27.29], [-1.5, 4.25, 25.13], [-2.98, 4.69, 22.96], [-1.5, 4.27, 20.83], [-3.04, 4.72, 18.62], [0.42, 2.33, 29.36], [-1.06, 2.77, 27.29], [0.42, 2.33, 25.13], [-1.07, 2.78, 22.98], [0.42, 2.35, 20.84], [-1.0, 2.84, 18.73], [-3.42, 6.17, 29.36], [1.5, 3.41, 27.29], [-3.42, 6.18, 25.13], [1.5, 3.42, 22.96], [-3.44, 6.16, 20.86], [1.52, 3.37, 18.61]], "largest_force_eV_per_A": 0.017}, "run_times": ["structure search with the learned potential PET-MAD and D3 (57 atoms): 104 s on 16 vCPUs (AMD EPYC).", "r²SCAN+rVV10 relaxation of a slab in our DFT code, 3 runs (27 to 57 atoms): 67 to 206 s each on 16 vCPUs (Intel Xeon).", "r²SCAN+rVV10 single point of a slab in our DFT code, 3 runs (27 to 57 atoms): 30 to 153 s each on 16 vCPUs (Intel Xeon)."]}